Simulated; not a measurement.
{"what": "the O 1s, Ti 2p and N 1s XPS lines at a defect", "defect": "O in place of N", "place": "4.3 Å inside the electrode from interface 1", "stack": "amorphous Al₂O₃ between TiN(001) electrodes with 5.2 more O per nm²", "series": ["XPS lines: O in place of N, in a stack of amorphous Al₂O₃ between TiN(001) electrodes with 5.2 more O per nm², by its depth"], "model": "The clean cell has 312 atoms and an area of 116 Å², with sides of 10.8 and 10.8 Å. It repeats the electrode and the oxide with no vacuum, so it's a shorted capacitor with two interfaces, whose outer planes of metal are 18.9 Å apart. The electrode is 5 atomic planes of rock-salt TiN(001). It has r²SCAN's lattice. The oxide has 6 O atoms beyond its formula for each interface. So thin a glass lies partly in layers along the electrodes. The learned potential PET-MAD melted the oxide and cooled it over 19 ps to its bulk's density, with springs that kept the electrode whole and the layers from mixing. r²SCAN took the lowest of 3 such stacks, tried 14 local disturbances on it (none of the last round lowered it by over 0.06 eV), and relaxed its atoms and period. It is one model, and a real interface has many structures. A barrier comes from a straight line through the oxide's inner potentials, extended towards the metal, though in a glass they can bend. ", "method": "XPS binding energies by ΔSCF in VASP 6.6.1, with plane waves to 420 eV and PAW potentials, in the meta-GGA r²SCAN, the meta-GGA LAK and the GGA PBEsol, each self-consistent. A binding energy is the total energy with one core electron taken from one atom, less the ground state's, with the atoms held. The valence electrons relax about the hole. The hole is spherical and has no spin, and the other core electrons are frozen, so there are no multiplets, spin–orbit splittings, satellites or widths. The structures were relaxed beforehand in our DFT code's r²SCAN. The runs have the one k-point (¼, ¼, 0), 0.2 eV of Gaussian smearing and no spin. The electron goes to the Fermi level, so the cell stays neutral. The hole's periodic images are removed by this study's own model of a Gaussian charge between grounded plates, with the oxide's calculated optical permittivity. The metal's electrons screen the hole, partly on its own atom, whose gain is counted in the bands within about 1 eV of the Fermi level. Holes are made only in the metal and within about 5.5 Å of it, since in so small a cell a further one and its images can pull the oxide's conduction band down to the Fermi level. The defect has the lowest form that a search found near its site, from starts that were built by rule or proposed by learned potentials. It's named as it was built, and its bonds show what it became. Only a few of the added and near atoms have a hole. Most near ones were picked for a bond to an added atom or for the largest change of their potential in our DFT code, so they aren't typical. The Fermi level sets its charge. Its own images are removed by that model too, with the static permittivity and a charge that is fitted to the far atoms' levels. The PAW files are Al_GW, N, O and Ti_sv. Where mixing didn't settle, a run went on by direct minimisation, and any error from FEXCP is that first try's.", "known_errors": "Against measurements, this study's HSE06 values (r²SCAN's at metals) were off on average by 0.32 eV (28.4%) in 55 shifts of atoms at interfaces or defects (with the right sign in 50 of the 51 of 0.3 eV or more), 0.33 eV (12.1%) in 16 shifts between layers (with the right sign in 16 of the 16 of 0.3 eV or more) and 0.42 eV (42% of a typical shift of 1 eV) in 38 lines counted from another element's or from a metal's Fermi level. Our marks are 25% with nine right signs in ten for each of the first two groups, and 0.5 eV for the third. By those, the first misses. Without GeO₂'s values, whose miss led us to change Ge's PAW file, the first group was 0.29 eV (26.6%) off, and the first misses. 49 more measured values have no calculated one. A measured peak's assignment to a bonding is itself often inferred, and some were measured on another shell, as Ga's and Ge's 3d. Of the shifts in the first two groups, O's 12 were 0.50 eV (32.1%) off. As a test of the frozen core, HSE06's shifts between gas molecules were set against all-electron ΔSCF in PySCF: O 1s was, on average over 15 shifts, 0.02 eV (1%) off; Ti 2p was, in one shift, 0.29 eV (7%) too large; N 1s was, on average over 5 shifts, 0.07 eV (2%) off. The oxide's binding energies include this model's interface dipole, and are probably too high: against 18 measurements, such stacks' barriers for electrons in our DFT code's HSE06 were 0.8 eV off on average (25%) with oxidised interfaces and 1.3 eV (42%) with stoichiometric ones, mostly too low. In r²SCAN, in two stacks on Ru, a 4 × 4 mesh of k-points lowered the metal's line by 0.12 to 0.13 eV, which can be most of a metal atom's shift, and six of the oxide's by up to 0.06 eV (6% of a shift of 1 eV). In four stacks, twice the area moved eight of the oxide's lines by −0.07 to +0.12 eV. It raised most those whose hole draws part of an electron into the oxide, as happens where the barrier is low. ", "conventions": "A shift is positive where the binding energy is higher, and counts from a layer's mean line in the clean stack: O 1s from that of the amorphous Al₂O₃ and Ti 2p and N 1s from that of the electrode. A mean line is that of the layer's regular inner atoms, with their mean initial state and the mean screening of up to three of them. In the oxide they are those 3 to 5.5 Å from the metal, which screens them more than it would a thick film, and so unevenly that this zero is uncertain by a few tenths of an eV. A shift's initial-state part is that of the core's Kohn–Sham level in the ground state, and its final-state part is the rest, which comes from how the hole is screened. Each binding energy is calculated as a difference from the same line in a gas, and put on an absolute scale by the measured O 1s at 539.9 eV in H₂O (as given in Huang, J. Chem. Theory Comput., 20, 7990, 2024), Ti 2p₃/₂ at 465.4 eV in TiCl₄ (as given in Kahk, Faraday Discuss., 236, 364, 2022) and N 1s at 405.56 eV in NH₃ (as given in Huang, J. Chem. Theory Comput., 20, 7990, 2024). A shift uses no measured value. Bader charges are our DFT code's, in r²SCAN, without the hole. Atoms keep their numbers in the clean stack. A depth counts from the plane that divides two layers, which an interface's own atoms can lie on either side of. Added atoms follow the last. A change is an atom's binding energy with the defect, less its own in the clean stack. Places in Å count from the defect's centre, with z across the layers.", "mean_lines_of_the_clean_stack": [{"line": "Ti 2p", "layer": "electrode", "inner_atoms": 13, "of_which_a_hole_counts_in_the_mean": 1, "shift_eV": "the zero", "Ti 2p₃/₂ binding energy from the Fermi level, eV": {"r²SCAN": 455.04, "LAK": 454.91, "PBEsol": 455.49}, "standard_deviation_of_their_initial_state_shifts_in_PBEsol_eV": 0.03}, {"line": "N 1s", "layer": "electrode", "inner_atoms": 13, "of_which_a_hole_counts_in_the_mean": 1, "shift_eV": "the zero", "N 1s binding energy from the Fermi level, eV": {"r²SCAN": 397.29, "LAK": 397.24, "PBEsol": 397.5}, "standard_deviation_of_their_initial_state_shifts_in_PBEsol_eV": 0.02}, {"line": "O 1s", "layer": "amorphous Al₂O₃", "inner_atoms": 29, "of_which_a_hole_counts_in_the_mean": 3, "shift_eV": "the zero", "O 1s binding energy from the Fermi level, eV": {"r²SCAN": 530.75, "LAK": 530.79, "PBEsol": 530.82}, "standard_deviation_of_their_initial_state_shifts_in_PBEsol_eV": 0.58, "part of the line that is screening by the other layers, in the continuum model, eV": -0.48}], "the_same_atoms_in_the_clean_stack": [{"atom": "Ti45", "place": "2.2 Å into the electrode from the electrode's outer plane at interface 2", "bonds_angstrom": {"N11": 2.021, "N33": 2.074, "N63": 2.094, "N51": 2.125, "N40": 2.139, "N27": 2.155}, "bader_charge": 1.9, "Ti 2p shift, eV": {"r²SCAN": 0.18, "LAK": 0.19, "PBEsol": 0.12}, "parts_of_PBEsol's_shift_eV": {"initial_state": 0.06, "final_state": 0.06}, "Ti 2p₃/₂ binding energy from the Fermi level, eV": {"r²SCAN": 455.21, "LAK": 455.11, "PBEsol": 455.6}}, {"atom": "N85", "place": "2.1 Å into the electrode from the electrode's outer plane at interface 1", "bonds_angstrom": {"Ti96": 2.107, "Ti104": 2.11, "Ti67": 2.131, "Ti88": 2.144, "Ti97": 2.161, "Ti119": 2.166}, "bader_charge": -1.81, "N 1s shift, eV": {"r²SCAN": -0.23, "LAK": -0.24, "PBEsol": -0.21}, "parts_of_PBEsol's_shift_eV": {"initial_state": -0.16, "final_state": -0.05}, "N 1s binding energy from the Fermi level, eV": {"r²SCAN": 397.06, "LAK": 397.0, "PBEsol": 397.29}}], "with_the_defect": [{"place": "4.3 Å into the electrode from the electrode's outer plane at interface 1", "new_bonds_angstrom": {"Ti45–O313": 2.17, "Ti57–O313": 2.21, "Ti67–O313": 2.2, "Ti74–O313": 2.2, "Ti78–O313": 2.21, "Ti97–O313": 2.21}, "atoms_with_a_hole": [{"atom": "O313", "which": "added", "place": "4.3 Å into the electrode from the electrode's outer plane at interface 1", "bonds_angstrom": {"Ti45": 2.165, "Ti67": 2.202, "Ti74": 2.204, "Ti97": 2.207, "Ti78": 2.21, "Ti57": 2.21}, "bader_charge": -1.47, "O 1s shift, eV": {"r²SCAN": 0.81, "LAK": 0.78, "PBEsol": 0.75}, "parts_of_PBEsol's_shift_eV": {"initial_state": 2.44, "final_state": -1.69}, "O 1s binding energy from the Fermi level, eV": {"r²SCAN": 531.56, "LAK": 531.57, "PBEsol": 531.57}}, {"atom": "Ti45", "which": "bonded to the added O", "place": "2.2 Å into the electrode from the electrode's outer plane at interface 2", "bonds_angstrom": {"N11": 1.935, "N33": 2.074, "N51": 2.121, "N40": 2.13, "N27": 2.139, "O313": 2.165}, "bader_charge": 1.92, "Ti 2p shift, eV": {"r²SCAN": 0.29, "LAK": 0.3, "PBEsol": 0.21}, "parts_of_PBEsol's_shift_eV": {"initial_state": 0.2, "final_state": 0.01}, "Ti 2p₃/₂ binding energy from the Fermi level, eV": {"r²SCAN": 455.32, "LAK": 455.22, "PBEsol": 455.7}, "change_eV": {"r²SCAN": 0.11, "LAK": 0.11, "PBEsol": 0.09}, "parts_of_PBEsol's_change_eV": {"initial_state": 0.14, "final_state": -0.05}}, {"atom": "N85", "which": "3.0 Å from the defect's centre", "place": "2.1 Å into the electrode from the electrode's outer plane at interface 1", "bonds_angstrom": {"Ti104": 2.096, "Ti96": 2.097, "Ti67": 2.129, "Ti88": 2.15, "Ti97": 2.151, "Ti119": 2.169}, "bader_charge": -1.82, "N 1s shift, eV": {"r²SCAN": -0.11, "LAK": -0.12, "PBEsol": -0.1}, "parts_of_PBEsol's_shift_eV": {"initial_state": -0.08, "final_state": -0.02}, "N 1s binding energy from the Fermi level, eV": {"r²SCAN": 397.17, "LAK": 397.12, "PBEsol": 397.4}, "change_eV": {"r²SCAN": 0.12, "LAK": 0.12, "PBEsol": 0.11}, "parts_of_PBEsol's_change_eV": {"initial_state": 0.08, "final_state": 0.03}}], "near_atoms_angstrom": {"O313": [0.0, 0.0, 0.0], "Ti45": [0.03, 0.01, -2.16], "Ti67": [2.16, 0.42, 0.03], "Ti74": [0.42, -2.16, -0.04], "Ti97": [-0.05, 0.0, 2.21], "Ti78": [-0.42, 2.17, -0.01], "Ti57": [-2.17, -0.42, -0.06], "N79": [-2.08, -0.41, 2.09], "N75": [1.65, 2.48, -0.01], "N54": [-1.66, -2.48, -0.03], "N33": [2.07, 0.41, -2.11], "N103": [-0.42, 2.06, 2.12], "N62": [2.49, -1.66, 0.0], "N53": [-2.49, 1.66, 0.0], "N92": [0.4, -2.07, 2.13], "N51": [-0.41, 2.08, -2.13], "N85": [2.06, 0.41, 2.15]}, "PBEsol's initial-state changes of the near atoms' lines, with no hole, eV": {"Ti45 2p": 0.14, "Ti67 2p": 0.02, "Ti74 2p": 0.01, "Ti97 2p": 0.13, "Ti78 2p": 0.01, "Ti57 2p": 0.01, "N79 1s": 0.05, "N75 1s": 0.04, "N54 1s": 0.03, "N33 1s": 0.06, "N103 1s": 0.08, "N62 1s": 0.05, "N53 1s": 0.04, "N92 1s": 0.08, "N51 1s": 0.08, "N85 1s": 0.08}}], "agreement_of_the_functionals_on_the_changes": {"margin": 0.1, "all methods": {"on_each_atom's_sign": {"agree": 1, "disagree": 0, "too_close_to_tell": 1}, "on_each_pair's_order": {"agree": 0, "disagree": 0, "too_close_to_tell": 1}}, "LAK against r²SCAN": {"on_each_atom's_sign": {"agree": 2, "disagree": 0}, "on_each_pair's_order": {"agree": 0, "disagree": 0, "too_close_to_tell": 1}, "mean_difference": 0.0, "mean_absolute_difference_as_percent_of_the_mean_size": 0.0, "mean_absolute_difference_in_changes_between_atoms_as_percent_of_their_mean_size": null}, "PBEsol against r²SCAN": {"on_each_atom's_sign": {"agree": 1, "disagree": 0, "too_close_to_tell": 1}, "on_each_pair's_order": {"agree": 0, "disagree": 0, "too_close_to_tell": 1}, "mean_difference": -0.015, "mean_absolute_difference_as_percent_of_the_mean_size": 13.0, "mean_absolute_difference_in_changes_between_atoms_as_percent_of_their_mean_size": null}}, "median minutes for one hole on 32 CPUs, with each functional starting from the last one's orbitals": {"PBEsol": 10.8, "r²SCAN": 8.2, "LAK": 5.5}, "run_times": ["single points of the ground state in VASP, in PBEsol, then r²SCAN, then LAK, 2 runs (312 atoms): 1,322 to 2,233 s each on 32 vCPUs (AMD EPYC).", "single points with a core hole in VASP, in PBEsol, then r²SCAN, then LAK, 10 runs (312 atoms): 965 to 1,957 s each on 32 vCPUs (AMD EPYC)."]}